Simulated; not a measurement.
{"formula": "Pr2Ga", "space_group": "Pnma", "property": "optical response and colour of a metal", "method": {"name": "r²SCAN", "program": "our DFT code", "known_error": "In our tests on 21 metals, its reflectance near 633 nm missed the measured one by 4 percentage points in the median, but by 19 to 28 in copper, TiN and AuAl₂, and in an earlier test by 38 in VN."}, "notes": ["The spectrum is that of independent particles, without local fields or spin–orbit coupling. The free electrons' damping isn't calculated, but taken as 0.1 eV. The transitions between bands are smeared by 0.1 eV, and their lifetimes, which would smooth peaks and dips, are left out.", "A reflectance is a flat surface's at normal incidence, and the colour is that of its mirror reflection in daylight. They and ε are means over polarisations. The film is free-standing and has that mean ε, and the sunlight is AM1.5G. The sphere is far smaller than the wavelength, and a value for a range is a mean over photon energy.", "The 4f electrons of Pr are held in the core, so every transition from or to them is missing.", "The lowest plasmon is taken as the first energy at which ε₁ rises through zero with an ε₂ under 2, or under 5 if that zero is sharp. The strongest peak of energy loss can lie far higher. Over 8 eV ε₁ often grazes zero, so the plasmon can be many eV wide, and another zero could have counted. Its energy hasn't been tested against measurement.", "The remaining notes are on the crystal's structure and ground state.", "Pr is calculated as trivalent, with its 4f electrons held in the core, so their moment and levels are left out. Its PAW file is pslibrary's, regenerated with an added f projector that was set by agreement with VASP."], "caution": "The crystal's structure or ground state is in some doubt; see the notes after the results.", "values": {"unscreened_plasma_energy_of_free_electrons_eV": 2.33, "least_unscreened_plasma_energy_over_polarisations_eV": 1.97, "polarisation_of_plasmon_and_onset": "along c", "lowest_plasmon_eV": 12.31, "interband_onset_eV": null, "reflectance_percent": {"450 nm": 57, "550 nm": 57, "633 nm": 56, "650 nm": 56}, "permittivity_at_633_nm": {"ε1": 0.47, "ε2": 24}, "interband_ε2": {"0.5 eV": 48, "0.75 eV": 42, "1 eV": 44, "1.25 eV": 32, "1.5 eV": 28, "2 eV": 24, "3 eV": 15, "5 eV": 5.7}, "colour_CIELAB": {"L*": 80, "a*": -1, "b*": 0, "C*": 1}, "sunlight_absorbed_by_an_opaque_piece_percent": 41, "daylight_through_a_10_nm_film_percent": 20, "width_of_hyperbolic_range_eV": 0.0, "absorption_of_a_small_sphere_in_water_um2_per_um3": {"400 to 700 nm": 14, "700 to 1350 nm": 4.4}, "mean_interband_ε2_from_800_to_2500_nm": 38}, "structure": {"cell": {"a": 6.795, "b": 5.227, "c": 9.78}, "sites": [["Pr", "4c", 0.0078, 0.25, 0.1916], ["Pr", "4c", 0.1874, 0.25, 0.5839], ["Ga", "4c", 0.217, 0.25, 0.9024]], "relaxed_in": "r²SCAN", "starting_structure": "a calculated one from the Materials Project"}, "ground_state": {"method": "r²SCAN", "program": "our DFT code", "energy_above_hull_meV_per_atom": 18, "magnetic_order_without_4f_moments": "none"}, "notes_on_the_results": {"notes": ["The free electrons' plasma energy is 2.33 eV (2.0 along a, 2.3 along b and 2.7 along c). The plasmon is given for light polarised along c, where the crystal conducts best. That polarisation's ε₁ first rises through zero at 0.64 eV, but with an ε₂ of 44 that is too damped to count as a plasmon. The lowest zero that is sharp, or has little loss, is the plasmon at 12.31 eV.", "For light polarised along c, the ε₂ of the transitions between bands is already over 1 at 0.3 eV, the lowest energy that is looked at, so no onset is given. A clear window, in which it stays under 1 just above the plasmon, is looked for only where the plasmon lies under 5 eV.", "At 633 nm, by axis, ε is −0.33 + 21i along a, 2.6 + 25i along b and −0.81 + 24i along c. Depending on the polarisation, it reflects 55% along a, 56% along b and 57% along c, a contrast of 3 points by the unrounded values.", "The absorption of a small sphere of it in water has no strong, clear peak between 0.5 and 5 eV, but rises to 94 μm² per μm³ by 5 eV. The sphere's plasmon needs ε₁ near −3.5 and a small ε₂.", "From 1.09 eV to 2.10 eV, ε₁ is negative for one polarisation and positive for another, and that is the widest of several such stretches. But to count as hyperbolic it has to be larger in size than ε₂ in both, and no such range is 0.05 eV wide. Within that stretch it comes nearest at 1.71 eV, where ε is −3.8 + 25i along a, 4.2 + 27i along b and 1.1 + 31i along c.", "The remaining notes are on the crystal's structure and ground state.", "Learned potentials relaxed some other structures of this formula and put them higher, and DFT didn't calculate them, so one may still be lower."]}, "run_times": {"this_property": ["Our DFT code, r²SCAN single point with independent-particle optics (12 atoms, 180 k-points, 135 empty bands): 55 min on 4 vCPUs (AMD EPYC)."]}}